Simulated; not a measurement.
{"formula": "Zr3O3N2", "space_group": "Cm", "property": "surface energy and band edges", "of": {"face": "(0 1 0)", "termination": "Zr3O3N2, with Zr3O3N2 at 2.03 Å beneath it as cut"}, "method": {"name": "r²SCAN on a slab, with HSE06 for the band edges that are marked so", "program": "dft", "known_error": "In our tests on ten faces, ionisation energies were on average 0.4 eV off in HSE06 and 0.8 in r²SCAN, and up to 1.1 and 1.7 too low (MgO), and seven faces' affinities 0.3 and 0.4 eV off on average, and up to 0.9 and 1.2; the surface energy is untested."}, "notes": ["The band edges are the crystal's own, and leave out the face's states in the gap.", "The cut breaks 7.1 Zr–N (2.12 to 2.17 Å) and 3.5 Zr–O (2.10 to 2.13 Å) bonds per nm², for the two new faces together.", "The slab is bare and stoichiometric. A learned potential (PET-OMat) chose its cut and starting positions, from which r²SCAN relaxed it, with its middle held. A reconstruction may have been missed.", "The remaining notes are on the crystal's structure and ground state.", "The gap in r²SCAN is typically 20 to 30% too narrow, by our tests."], "structure": {"cell": {"a": 10.599, "b": 4.053, "c": 10.655, "beta": 90.39}, "sites": [["Zr", "2a", 0, 0, 0], ["Zr", "2a", 0.0025, 0, 0.3707], ["Zr", "2a", 0.0473, 0, 0.6823], ["Zr", "2a", 0.665, 0, 0.1903], ["Zr", "2a", 0.7147, 0, 0.4939], ["Zr", "2a", 0.7173, 0, 0.8711], ["O", "2a", 0.5504, 0, 0.0058], ["O", "2a", 0.6104, 0, 0.6866], ["O", "2a", 0.8093, 0, 0.046], ["O", "2a", 0.8124, 0, 0.3187], ["O", "2a", 0.8975, 0, 0.8155], ["O", "2a", 0.9018, 0, 0.5503], ["N", "2a", 0.0934, 0, 0.1785], ["N", "2a", 0.1531, 0, 0.8607], ["N", "2a", 0.1578, 0, 0.516], ["N", "2a", 0.5596, 0, 0.3595]], "relaxed_in": "r²SCAN", "starting_structure": "a calculated one from the Materials Project", "slab": {"atoms": 144, "thickness_A": 18.2, "surface_cell": {"a": 10.6, "b": 10.65, "gamma": 90.4}}}, "values": {"surface_energy_J_per_m2": 1.21, "ionisation_energy_eV": 5.34, "electron_affinity_eV": 2.26, "ionisation_energy_hse06_eV": 5.82, "electron_affinity_hse06_eV": 1.94, "gap_at_face_eV": 2.53, "filled_surface_states_above_valence_top_eV": 0.55, "tensile_surface_stress_averaged_over_directions_N_per_m": 1.6, "outer_atoms_move_out_from_slab_middle_A": {"Zr": {"least": -0.19, "greatest": -0.06}, "O": {"least": -0.23, "greatest": 0.36}, "N": -0.01}}, "ground_state": {"method": "r²SCAN", "program": "dft", "energy_above_hull_meV_per_atom": 3, "magnetic_order": "none"}, "run_times": {"this_property": ["The learned potential PET-OMat, first guess at the structure, which DFT may not use (16 atoms): 10 s on 4 vCPUs (AMD EPYC).", "The learned potential PET-OMat, screening and relaxations of candidate slabs, 5 runs (at most 128 atoms): from 47 s (1 face) to 13 min (17 faces) on 16 vCPUs (AMD EPYC), summing to 21 min.", "r²SCAN relaxation in a fixed cell, 2 runs (4 k-points, cell with vacuum): 58 s (96 atoms, 7 steps) and 1.9 min (144 atoms, 6 steps) on 16 vCPUs (AMD EPYC).", "r²SCAN single point, 11 runs: from 19 s (32 atoms, 25 k-points, cell with vacuum) to 6.5 min (80 atoms, 70 k-points, cell with vacuum) on 16 vCPUs (AMD EPYC), summing to 19 min.", "r²SCAN single point, 5 runs (16 atoms): from 13 s (48 k-points) to 19 s (56 k-points) on 4 vCPUs (AMD EPYC), summing to 77 s.", "r²SCAN single point with band energies (144 atoms, 4 k-points, bands at 14 k-points, cell with vacuum): 3.0 min on 16 vCPUs (AMD EPYC).", "r²SCAN single point with band energies, 2 runs (16 atoms, bands at 1 k-point): 10 s (24 k-points) and 11 s (30 k-points) on 4 vCPUs (AMD EPYC).", "HSE06 single point with band energies (16 atoms, 24 k-points, bands at 4 k-points): 26 s on 16 vCPUs (AMD EPYC).", "HSE06 single point (96 atoms, 4 k-points, cell with vacuum): 38 min on 32 vCPUs (AMD EPYC).", "Together these used 33 vCPU-hours.", "These runs were for 5 cuts of its faces together."]}}